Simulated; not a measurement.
{"formula": "C5H7BClNO2", "space_group": "Pc", "property": "orbital make-up of the electronic states", "method": {"name": "r²SCAN+rVV10, with Löwdin's projections of the states", "program": "our DFT code", "known_error": "In our tests on 61 crystals, our DFT code and VASP agreed within 0.05 eV on a centre and 1 point on a share nine times in ten, but another choice of orbitals often changes a share by 10 to 60% of itself, and typically moves a centre by 0.1 eV, or by 0.3 for an early metal's d and 0.7 for a metal's p."}, "notes": ["Our DFT code projects the states on free atoms' orbitals, made orthogonal by Löwdin's method, and our own script averages over energy, so counts and shares are approximate.", "A shell's centre is the mean energy of the middle 80% of its filled states, over all its element's atoms, and its marks are the means around their 10% and 90% points. Its count includes its share of the bonds, so a formally empty shell has one too.", "Energies are from the valence-band top, and states are counted down to −12 eV. A shell may have gaps between its marks, so its centre is a mean and needn't be a level. Weight in a distant band can pull a mark far out, and the centre too.", "The shares of the highest filled and the lowest empty state are means over any states that are degenerate with them. Those within 0.3 eV can differ, since a flatter band nearby can outweigh that state.", "The rest of the states lies in shells that aren't named, such as most elements' outer s, or in no orbital, as between the atoms.", "The remaining notes are on the crystal's structure and ground state.", "In a crystal of molecules, the gap in r²SCAN+rVV10 was typically 35 to 45% narrower than by G₀W₀ in our tests."], "caution": "Some of these results are doubtful; see the notes after them.", "structure": {"cell": {"a": 6.199, "b": 5.184, "c": 10.989, "beta": 106.03}, "sites": [["C", "2a", 0, 0.0094, 0], ["C", "2a", 0.0187, 0.1424, 0.398], ["C", "2a", 0.6798, 0.2485, 0.5074], ["C", "2a", 0.8254, 0.0481, 0.5536], ["C", "2a", 0.8687, 0.3401, 0.3541], ["H", "2a", 0.1476, 0.1089, 0.3502], ["H", "2a", 0.2227, 0.531, 0.175], ["H", "2a", 0.3514, 0.2144, 0.9307], ["H", "2a", 0.5434, 0.3038, 0.5456], ["H", "2a", 0.597, 0.5377, 0.372], ["H", "2a", 0.8003, 0.0634, 0.1317], ["H", "2a", 0.8734, 0.4626, 0.2751], ["B", "2a", 0.1659, 0.2414, 0.0539], ["O", "2a", 0.1183, 0.3863, 0.146], ["O", "2a", 0.3387, 0.3069, 0.006], ["N", "2a", 0.7062, 0.3878, 0.4099], ["Cl", "2a", 0.4365, 0.1615, 0.7559]], "relaxed_in": "r²SCAN+rVV10", "starting_structure": "a measured one from the Crystallography Open Database"}, "values": {"filled_shells": {"C 2p": {"electrons_per_atom": 2.8, "centre_eV": -4.36, "lower_mark_eV": -9.5, "upper_mark_eV": -0.9}, "H 1s": {"electrons_per_atom": 0.6, "centre_eV": -5.78, "lower_mark_eV": -9.5, "upper_mark_eV": -2.7}, "B 2p": {"electrons_per_atom": 1.3, "centre_eV": -4.36, "lower_mark_eV": -8.1, "upper_mark_eV": -2.0}, "O 2p": {"electrons_per_atom": 4.9, "centre_eV": -3.38, "lower_mark_eV": -7.5, "upper_mark_eV": -1.0}, "N 2p": {"electrons_per_atom": 3.5, "centre_eV": -6.3, "lower_mark_eV": -10.7, "upper_mark_eV": -1.9}, "Cl 3p": {"electrons_per_atom": 5.6, "centre_eV": -0.21, "lower_mark_eV": -1.1, "upper_mark_eV": -0.1}}, "shares_within_0.3_eV_of_the_valence_band_top_percent": {"Cl 3p": 83, "C 2p": 7, "O 2p": 6, "N 2p": 1, "H 1s": 1, "the rest": 2}, "shares_within_0.3_eV_of_the_conduction_band_bottom_percent": {"C 2p": 65, "N 2p": 20, "B 2p": 6, "O 2p": 4, "Cl 3p": 1, "the rest": 4}, "shares_of_the_highest_filled_state_percent": {"Cl 3p": 81, "C 2p": 11, "O 2p": 4, "N 2p": 1, "H 1s": 1, "the rest": 2}, "shares_of_the_lowest_empty_state_percent": {"C 2p": 67, "N 2p": 19, "B 2p": 6, "O 2p": 3, "H 1s": 1, "the rest": 4}}, "ground_state": {"method": "r²SCAN+rVV10", "program": "our DFT code", "energy_above_hull_meV_per_atom": 205, "magnetic_order": "none"}, "notes_on_the_results": {"notes": ["What a shell has below the lowest energy that is counted, as in the 2s bands of N, O and F, is left out, so its count can be short. That limit may run through a band here, so the marks and centres of N 2p may depend on it.", "The remaining notes are on the crystal's structure and ground state.", "Its volume ends 6% smaller than in the measured structure from which it began. The calculation leaves out thermal and zero-point expansion."]}, "run_times": {"this_property": ["Our DFT code, r²SCAN+rVV10 single point with density of states (34 atoms, 75 k-points, 660-point k-mesh for the density of states): 2.1 min on 16 vCPUs (Intel Xeon)."]}}